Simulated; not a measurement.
{"formula": "ZnSc2S4", "space_group": "Fd-3m", "property": "the gap in a hybrid whose share of exact exchange follows the crystal's screening", "method": {"name": "a dielectric-dependent hybrid, starting from the crystal as relaxed in r²SCAN", "program": "dft", "run_in": "DD-r²SCANH with spin–orbit coupling", "in_general": "DD-r²SCANH is r²SCAN with a share 1/ε∞ of exact exchange at every range. Elements beyond Ni bring spin–orbit coupling, except beside some lanthanides. Zero-point motion, narrowing wide gaps by up to 1 eV, is omitted. Allowing for both, over 39 solids (Riemelmoser et al., 2026, Nat. Commun. 17, 8323) its mean error was 0.1 eV for gaps under 4.5 eV and 0.4 above. HSE06 rivals it only below 2 eV. The DFT code gives the permittivity and the levels, and our own scripts find the band edges among them.", "caveats": ["This hybrid has no fitted number, but its authors chose r²SCAN as its base by agreement with measured band gaps, and this crystal may have been among those compared."]}, "notes": ["The DFT code calculated the crystal as relaxed in r²SCAN, with no atom moved, in the dielectric-dependent hybrid DD-r²SCANH, which here is r²SCAN with 14.7% exact exchange at every range.", "That share is the inverse of the electronic permittivity, which by perturbation theory in r²SCAN is 6.79."], "values": {"band_gap_by_DD-r²SCANH_in_eV": 1.82, "excess_of_the_least_direct_gap_over_the_band_gap_by_DD-r²SCANH_in_eV": 0, "electronic_permittivity_by_r²SCAN": 6.79}, "structure": {"origin_choice": 2, "cell": {"a": 10.491}, "sites": [["Zn", "8a", 0.125, 0.125, 0.125], ["Sc", "16d", 0.5, 0.5, 0.5], ["S", "32e", 0.2545, 0.2545, 0.2545]], "relaxed_in": "r²SCAN", "starting_structure": "a calculated one from the Materials Project"}, "notes_on_the_results": {"notes": ["Band gap in DD-r²SCANH, with spin–orbit coupling: 1.82 eV, direct, at Γ. Without the coupling the band gap is 1.85 eV."]}, "run_times": {"this_calculation": ["r²SCAN DFPT permittivity and Born charges with their ground state (14 atoms, 5×5×5 k-mesh, further k-points of its own for the field's response): 22 s on 16 vCPUs (AMD EPYC).", "r²SCAN-based global hybrid single point (14 atoms, 4×4×4 k-mesh): 39 s on 16 vCPUs (AMD EPYC).", "r²SCAN+SOC single point with band energies (14 atoms, 4×4×4 k-mesh, with a search for the band edges over many further k-points): 8 s on 16 vCPUs (AMD EPYC).", "r²SCAN-based global hybrid+SOC single point (14 atoms, 4×4×4 k-mesh): 3.2 min on 16 vCPUs (AMD EPYC).", "Together these used 70 vCPU-minutes."]}}